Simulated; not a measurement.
{"formula": "WMoSe4", "space_group": "P-6m2", "property": "a calculation that gave no result", "of": {"calculation": "a search for hops in a learned potential", "settings": {"ion": "Se", "by": "interstitial"}}, "method": {"name": "a search for hops in a learned potential, for the crystal as relaxed in r²SCAN+rVV10", "program": "UPET 0.3.1, and the DFT code"}, "caution": "The crystal's structure or ground state is in some doubt; see the notes after the results.", "structure": {"cell": {"a": 3.305, "c": 13.125}, "sites": [["W", "1a", 0, 0, 0], ["Mo", "1d", "1/3", "2/3", 0.5], ["Se", "2h", "1/3", "2/3", 0.1267], ["Se", "2i", "2/3", "1/3", 0.3737]], "relaxed_in": "r²SCAN+rVV10", "starting_structure": "a calculated one from the Open Quantum Materials Database"}, "ground_state": {"method": "r²SCAN+rVV10", "program": "dft", "energy_above_hull_meV_per_atom": 3, "magnetic_order": "none"}, "notes_on_the_results": {"notes": ["No barrier is given for interstitial Se, since the learned potential PET-MAD lets the extra Se bond to another, as a neutral atom would and an ion wouldn't, so it may have missed the ion's own hops. So DFT had no sound path to calculate. The search ran in the learned potential PET-MAD, in a supercell of 48 atoms that repeats every 8.7 Å, with the crystal's lattice held. The interstitial and its saddles were then relaxed again in a cell of 288 atoms (18.4 Å), whose energies are given. The potential has no notion of charge. The interstitial can rest in several forms. Form A is at (0.54, 0.46, 0.25), with 2 Se at 2.26 to 2.44 Å. Form B, which is 0.01 eV higher, is at (0.54, 0.07, 0.25), with 2 Se at 2.27 to 2.43 Å. Form C, which is 0.62 eV higher, is at (0.00, 0.00, 0.26), with 1 W at 3.58 Å and 6 Se at 2.59 to 2.77 Å. Energies are counted from the interstitial's lowest form. The interstitial's lowest hops are one from form A to form B, of 1.27 Å along a, with its saddle at 0.08 eV; one from form B to form B, of 1.30 Å along [110], at 0.09 eV; one from form A to form B, of 2.02 Å along a, at 0.29 eV. Of 40 candidate hops, 3 were followed to a saddle. As the potential relaxes them, without DFT, the hops that it followed to a saddle cross the crystal in the ab plane at 0.29 eV. That figure doesn't count as a value. Every barrier, place, length and energy here, but the perfect crystal's, comes from structures that the learned potential relaxed and DFT didn't. In the supercell the potential has 0.29 eV for the saddle that limits its own easiest path, and on the same structures, with no atom moved, a second potential, PET-OMat, has 0.36 eV.", "The remaining notes are on the crystal's structure and ground state.", "The crystal's relaxation began in space group Amm2 with 6 atoms in the primitive cell, and ended within 0.03 Å of the higher symmetry of space group P-6m2.", "At its size, the gap in r²SCAN+rVV10 is typically 20 to 40% too narrow, by our tests, and can be under half the real one."]}, "run_times": {"this_calculation": ["The learned potential PET-MAD, relaxations and nudged elastic bands for an interstitial's hops, then single points of the smaller cell in PET-OMat (49 atoms, at least 3 paths, minima and saddles relaxed again with 289 atoms): 18 min on 16 vCPUs (AMD EPYC)."]}}